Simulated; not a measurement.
{"formula": "C10H10N4NiS4", "space_group": "C2/c", "property": "spin–orbit splittings at the band edges", "method": {"name": "r²SCAN with spin–orbit coupling", "program": "dft", "known_error": "In our tests on 11 semiconductors with no atom heavier than tellurium, r²SCAN's split-off energies were typically 5% under the measured ones (in Carrier and Wei, arXiv:cond-mat/0403409), while its gaps are usually too narrow, and its spin splittings have had only one test against measurement (Sakano et al., arXiv:1205.3005)."}, "notes": ["The bands, and so the gap, were made self-consistent with spin–orbit coupling, with no atom moved.", "The crystal has an inversion, which with time reversal keeps every level twofold, so no band's spins are split.", "Coordinates of k are in the reciprocal axes of the conventional cell."], "caution": "The crystal's structure or ground state is in some doubt; see the notes after the results.", "structure": {"cell": {"a": 15.17, "b": 13.495, "c": 7.185, "beta": 104.61}, "sites": [["Ni", "4e", 0, 0.1739, 0.25], ["C", "8f", 0.0468, 0.3935, 0.2809], ["C", "8f", 0.0491, 0.0478, 0.7587], ["C", "8f", 0.0505, 0.2263, 0.7939], ["C", "8f", 0.0981, 0.4817, 0.3063], ["C", "8f", 0.1917, 0.1341, 0.7934], ["N", "8f", 0.0935, 0.1326, 0.7656], ["N", "8f", 0.1418, 0.4467, 0.824], ["H", "8f", 0.0663, 0.2405, 0.949], ["H", "8f", 0.0819, 0.2848, 0.7281], ["H", "8f", 0.2123, 0.2096, 0.7731], ["H", "8f", 0.2108, 0.0856, 0.6884], ["H", "8f", 0.2261, 0.108, 0.9378], ["S", "8f", 0.1037, 0.0629, 0.2736], ["S", "8f", 0.1052, 0.2823, 0.3253]], "relaxed_in": "r²SCAN+rVV10", "starting_structure": "a measured one from the Crystallography Open Database"}, "values": {"r²SCAN_gap_without_the_coupling_eV": 1.14, "r²SCAN_gap_with_the_coupling_eV": 1.13, "valence_top_at": "zone-boundary point k = (1, 0, 0)", "conduction_bottom_at": "near k = (0.42, 0.15, −0.33)", "valence_spin_splitting_meV": 0, "valence_spin_splitting_coefficient_α_eV_Å": 0, "conduction_spin_splitting_meV": 0, "conduction_spin_splitting_coefficient_α_eV_Å": 0}, "ground_state": {"method": "r²SCAN+rVV10", "program": "dft", "energy_above_hull_meV_per_atom": 249, "magnetic_order": "none"}, "notes_on_the_results": {"notes": ["Without the coupling, neither edge is a threefold level that lies clear of the other bands, so no split-off energy is given.", "The remaining notes are on the crystal's structure and ground state.", "Its volume ends 5% smaller than in the measured structure from which it began. The calculation leaves out thermal and zero-point expansion.", "In our tests on crystals of molecules, so narrow a gap in r²SCAN+rVV10 was typically 40 to 50% narrower than HSE06's."]}, "run_times": {"this_property": ["r²SCAN single point, 2 runs (58 atoms): 9 s (18 k-points) and 40 s (60 k-points) on 16 vCPUs (Intel Xeon).", "r²SCAN single point with band energies, 2 runs (58 atoms, 18 k-points): 25 s (bands at 62 k-points) and 32 s (bands at 45 k-points) on 16 vCPUs (Intel Xeon).", "r²SCAN+SOC single point with band energies (58 atoms, 18 k-points, with a search for the band edges over many further k-points): 99 s on 16 vCPUs (AMD EPYC).", "Together these used 55 vCPU-minutes."]}}